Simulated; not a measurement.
{"step": "CH3C* + O* → CH2C* + OH*", "face": "Mo(110)", "about": "Part of a network of reactions for the thermal atomic layer deposition of Mo on itself. The slab was cut from the crystal at rev-vdW-DF2's lattice (a = 3.149 Å), and is 6.7 Å thick, with its lowest 50% of atoms held. In rev-vdW-DF2's tests of this slab with Cl, CO and an adatom, a finer k-mesh than the energies' moved an energy of adsorption by up to 0.03 eV (1.5%), a wider cell (where the site was the same) by 0.02 eV (0.8%), and more held layers by 0.02 eV (0.9%), where the percentages are of those energies' mean size. ", "method": "Plane-wave PAW DFT in our DFT code. rev-vdW-DF2 made the structures and vibrations, from starts that learned potentials proposed, and r²SCAN+rVV10, optB88-vdW and RPBE are single points on those structures. optB88-vdW is close kin to rev-vdW-DF2, so their agreement shows little, and RPBE has no dispersion, so it binds large fragments too weakly. A star marks what is adsorbed. Each fragment is alone in its cell on a clean face, where a film that grows is crowded and rough. Energies are electronic, with no zero-point energy unless they say so. The slab is Mo64, with its lowest 32 atoms held, in a cell of 1.12 nm² by 22.5 Å, with a dipole correction. Its k-mesh is 2×2 shifted for structures and 3×3 for energies, which are extrapolated from a Gaussian smearing of 0.2 eV. Each energy had a search for lower electronic states. rev-vdW-DF2's also tested for a magnet, and the other methods have spin only where it found one. Wavenumbers are with the slab held still, so by the reduced mass the stretch of a bond to one of its atoms is too low, by up to about half where that atom is much the lighter. Reactants and products are each at their lowest found, and apart, from runs that aren't among those timed here. Atoms count as bonded within 1.22 times the sum of their covalent radii plus 0.1 Å, and hollows of different stacking aren't told apart.", "search": "The learned potential PET-MAD began 18 scans and 40 guesses with the bonds half made, and refined the lowest, which it also tried at 24 other places. Another learned potential climbed from 32 copies of the lowest tops. DFT tried 2 of the lowest paths, and a lower one may exist. Moves between sites and conformers are taken to be faster than the step. One calculator jumped between all these structures, which is the likely cause of any warning on its trajectory's energy.", "known_errors": ["Against 15 barriers of small molecules on Ru, Rh, Ir and NiAl, derived from measurements (three are those of functionals that match molecular beams, one of them RPBE), the mean absolute error was 0.41 eV (46% of the mean size) in rev-vdW-DF2, 0.50 (55%) in r²SCAN+rVV10, 0.35 (39%) in optB88-vdW and 0.16 (18%) in RPBE. On average rev-vdW-DF2 put the 7 from the gas 0.56 eV (77%) too low, the 5 splittings on the surface 0.29 eV (31%) too low and the 3 recombinations 0.28 eV (22%) too high. In rev-vdW-DF2, 29 differences between them of over 0.2 eV (0.87 on average) were 58% off, and 86% had the right sign. So rev-vdW-DF2 missed our pass mark (0.2 eV and 25%, with differences under 50% off and 85% right in sign). RPBE met it. Trends between faces are barely tested. No measured case had a halogen, a precursor or a large ligand, or was on Mo or a silicide.", "A random 162 steps were searched again on PET-MAD alone, about three times as hard and from another seed. In rev-vdW-DF2 its top was over 0.1 eV lower (about 14% of a typical barrier) in 24, and that much higher in 11. Only 10 of the lower ones were converged saddles that lead to the products, and those were at most 0.5 eV lower.", "As a test of the program alone, VASP made r²SCAN+rVV10 single points on the same structures for 1099 steps of smaller fragments without spin. Its barriers differed from our DFT code's by a mean 0.004 eV (0.6% of their mean size), and by at most 0.03."], "outcome": "The top is a saddle that was converged on DFT's forces, with a negative curvature along its mode. DFT relaxations from its two sides gave the structures before and after it. Those could stop at 0.05 eV/Å, so either may be a shelf and no true minimum.", "top_above_the_reactants_eV": {"rev-vdW-DF2": 1.58, "r²SCAN+rVV10": 1.63, "optB88-vdW": 1.67, "RPBE": 1.73, "range": "0.15 eV, 9% of their mean size (0.09 eV without RPBE)"}, "reaction_energy_eV": {"rev-vdW-DF2": 0.98, "r²SCAN+rVV10": 0.97, "optB88-vdW": 1.04, "RPBE": 1.19, "range": "0.22 eV, 21% of their mean size (0.07 eV without RPBE)", "signs": "agree"}, "rates": {"about": "By transition-state theory, at kT/h over the highest in free energy of the top and the two sides, with no tunnelling, diffusion or count of equivalent paths. Where two fragments meet, a constant is per site, and is to be multiplied by both coverages. The adsorbate's atoms vibrate harmonically on a rigid slab, with imaginary modes and those under 50 cm⁻¹ raised to that, which understates the entropy of what is loosely bound.", "°C": [200, 300, 400], "forward": {"rev-vdW-DF2_zero_point_change_to_the_top_eV": -0.13, "rev-vdW-DF2_prefactor_over_the_top_at_300_°C_per_s": "1.5e+12", "log10_rate_constant_per_s": {"rev-vdW-DF2": [-3.3, -0.6, 1.3], "r²SCAN+rVV10": [-3.8, -1.0, 1.0], "optB88-vdW": [-4.2, -1.3, 0.7], "RPBE": [-4.9, -1.9, 0.2], "range": [1.6, 1.3, 1.1], "range_without_RPBE": [0.9, 0.7, 0.6]}}, "backward": {"rev-vdW-DF2_zero_point_change_to_the_top_eV": -0.09, "rev-vdW-DF2_prefactor_over_the_top_at_300_°C_per_s": "7.4e+12", "log10_rate_constant_per_s": {"rev-vdW-DF2": [7.4, 8.3, 9.0], "r²SCAN+rVV10": [6.8, 7.9, 8.6], "optB88-vdW": [7.1, 8.1, 8.8], "RPBE": [8.1, 8.9, 9.5], "range": [1.3, 1.0, 0.9], "range_without_RPBE": [0.6, 0.4, 0.4]}}}, "in_rev-vdW-DF2": {"apart": {"CH3C*": "C to 4 Mo", "O*": "O to 3 Mo", "CH2C*": "C to 3 Mo; C to 2 Mo", "OH*": "O to 3 Mo"}, "along_the_path": {"before": {"eV_against_the_top_on_the_structures_mesh": -1.43, "parting_C2–H3_Å": 1.1, "forming_H3–O6_Å": 2.97, "bonded": "C to 4 Mo; O to 3 Mo"}, "top": {"eV_against_the_top_on_the_structures_mesh": 0.0, "parting_C2–H3_Å": 1.56, "forming_H3–O6_Å": 1.21, "bonded": "C to 4 Mo; C to 1 Mo; H to 1 Mo; O to 3 Mo"}, "after": {"eV_against_the_top_on_the_structures_mesh": -0.32, "parting_C2–H3_Å": 2.5, "forming_H3–O6_Å": 0.98, "bonded": "C to 4 Mo; C to 1 Mo; O to 2 Mo"}}, "at_the_top": {"bonds_to_the_slab_Å": {"C1–Mo(s)": [2.0, 2.11, 2.5, 2.67], "C2–Mo(s)": [2.35], "H3–Mo(s)": [2.02], "O6–Mo(s)": [2.07, 2.07, 2.35]}, "own_bonds_Å": {"C1–C2": 1.45, "C2–H4": 1.1, "C2–H5": 1.1, "H3–O6": 1.21}, "bader_charge_e": -1.76, "bader_charges_e": {"C1": -0.87, "C2": -0.25, "H3": 0.39, "H4": 0.04, "H5": 0.04, "O6": -1.11}, "work_function_eV": {"clean": 4.84, "with_it": 4.64}, "d_band_centre_of_the_bonded_atoms_when_clean_eV": -0.21, "largest_move_of_a_slab_atom_Å": 0.15, "wavenumbers_cm-1": "1315i 102 184 251 342 387 440 489 522 641 904 984 1098 1163 1391 1495 2917 3001", "structure_Å": "C1 0.00 0.00 1.37; C2 0.57 0.88 2.37; H3 1.09 2.29 1.93; H4 1.41 0.49 2.96; H5 -0.16 1.42 2.99; O6 1.24 3.36 1.41; Mo(s) -1.87 1.39 0.05; Mo(s) -0.96 -1.18 0.06; Mo(s) 0.92 1.42 0.11; Mo(s) 1.77 -1.17 0.04; Mo(s) 2.73 3.92 0.08; Mo(s) -0.14 4.07 0.04"}}, "run_times": ["a search for a fragment's poses with the learned potential PET-MAD (69 atoms): 69 s on 16 vCPUs (AMD EPYC).", "a search for a step's saddles with the learned potential PET-MAD (70 atoms): 246 s on 16 vCPUs (AMD EPYC).", "rev-vdW-DF2 search for a saddle and its ends in our DFT code, with the learned potential PET-MAD choosing the steps (70 atoms): 644 s on 16 vCPUs (AMD EPYC).", "rev-vdW-DF2 relaxation of a slab in our DFT code (64 atoms): 29 s on 16 vCPUs (AMD EPYC).", "rev-vdW-DF2 single point on a slab in our DFT code, with a search for lower electronic states, 3 runs (64 to 70 atoms): 19 to 246 s each on 16 vCPUs (AMD EPYC).", "r²SCAN+rVV10 single point on a slab in our DFT code, with a search for lower electronic states, 2 runs (64 to 70 atoms): 119 to 123 s each on 16 vCPUs (AMD EPYC).", "optB88-vdW single point on a slab in our DFT code, with a search for lower electronic states, 2 runs (64 to 70 atoms): 37 to 50 s each on 16 vCPUs (AMD EPYC).", "RPBE single point on a slab in our DFT code, with a search for lower electronic states, 2 runs (64 to 70 atoms): 32 to 36 s each on 16 vCPUs (AMD EPYC).", "searches for saddles and their ends with a learned potential, and not DFT (70 atoms): 14 s on one shared H100.", "rev-vdW-DF2 force constants of an adsorbate by finite differences in our DFT code (70 atoms): 403 s on 16 vCPUs (AMD EPYC)."]}